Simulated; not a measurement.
{"formula": "Ba2Ho(BO3)2Cl", "space_group": "P2_1/m", "property": "point defect", "of": {"defect": "Ho vacancy"}, "method": {"name": "r²SCAN supercell at one k-point, searched from several starting structures in PBEsol, corrected for its size, and set against HSE06's band edges", "program": "VASP 6.6.1, with our DFT code for the band edges and the permittivity, and pydefect 0.10.1 for the correction"}, "notes": ["Charges from +1 to −3 were calculated, in a supercell of 96 atoms whose images lie 12.4 Å apart. There, at one mean-value k-point, away from Γ, VASP relaxed 42 defect structures with PBEsol, and then, with r²SCAN, the best at each charge that the defect held. A relaxation stops, often at its first step in the second functional, once it is predicted to gain under 4 meV more in the first or 8 meV in the second, and that gain is counted. One that runs out of steps may have up to 50 meV left. The size correction (after Kumagai and Oba) uses a static permittivity of 9.4 to 12.7 by axis.", "Only the nearest neighbours are listed, so longer bonds may be left out.", "The remaining notes are on the crystal's structure and ground state.", "Ho is calculated as trivalent, with its 4f electrons held in the core, so their moment and levels are left out. Its PAW file is pslibrary's, regenerated with an added f projector that was set by agreement with VASP.", "The gap in r²SCAN is usually too narrow, but the 4f levels that are left out, above all Pr's and Tb's, can really lie inside a wide gap, and make the real one narrower still."], "caution": "Some of these results are doubtful; see the notes after them.", "values": {"stable_charges": null, "transition_levels": null, "formation_energy_with_fermi_level_at_valence_band_top_eV": null, "formation_energy_with_fermi_level_in_mid_gap_eV": null}, "structure": {"cell": {"a": 6.412, "b": 5.297, "c": 11.283, "beta": 96.17}, "sites": [["Ba", "2e", 0.0915, 0.25, 0.205], ["Ba", "2e", 0.3433, 0.25, 0.5757], ["Ho", "2e", 0.3484, 0.25, 0.9138], ["B", "2e", 0.6232, 0.25, 0.2733], ["B", "2e", 0.7898, 0.25, 0.9278], ["O", "2e", 0.4761, 0.25, 0.3531], ["O", "2e", 0.9938, 0.25, 0.9075], ["O", "4f", 0.2921, 0.5272, 0.764], ["O", "4f", 0.3255, 0.5303, 0.0649], ["Cl", "2e", 0.8513, 0.25, 0.5869]], "relaxed_in": "r²SCAN", "starting_structure": "a measured one from the Crystallography Open Database"}, "ground_state": {"method": "r²SCAN", "program": "our DFT code", "energy_above_hull_meV_per_atom": 0, "magnetic_order_without_4f_moments": "none"}, "notes_on_the_results": {"notes": ["The band edges are HSE06's, by our DFT code, 5.8 eV apart. Aligned by the mean electrostatic potential, HSE06's valence-band top lies 0.81 eV below r²SCAN's, and its conduction-band bottom 0.29 eV above r²SCAN's, whose gap is 4.72 eV with the supercell's settings. The 4f electrons of Ho are held in the core, so any band edge, level or trapping that they would bring is left out. Unless it is said below, a deep level stays put while those edges move, so its depth changes by that edge's shift.", "The defect's levels aren't settled, since at a charge of +1, 0, −1 and −2 a run didn't finish or didn't settle.", "The study goes on without counting those runs of the defect, so none of the numbers below is settled. As the Fermi level rises through the gap, the defect's charge goes from +1 to −1, then −2, then −3. (+1/−1) isn't settled: at a charge of 0, a state that holds its hole may be missing. Whatever that state's energy, the charges +1 and −1 cross 0.70 eV above the valence-band top and 5.12 eV below the conduction-band bottom, so the acceptor level is at least that deep. The charge of +1 may not be stable at all, since the state at a charge of 0 may lie lower. (−1/−2) isn't settled: it comes out 1.04 eV above the valence-band top and 4.78 eV below the conduction-band bottom, but would move towards the trapped hole's level by as much as that one is too deep. The crossing (−1/−3) doesn't depend on that, and lies 1.63 eV above the valence-band top. (−2/−3) lies 2.23 eV above the valence-band top and 3.59 eV below the conduction-band bottom: its hole traps itself on a single O (one with 1 B, 1 Ba and 1 Ho neighbours). That comes from the closed shell's own orbital, counted from the band edge, which avoids the self-interaction that spreads such a carrier. This level moves with that edge, so HSE06's shift is no part of its depth.", "At a charge of −3, its 7 nearest O (at first 2.24 to 2.38 Å away) move by 0.1 to 0.6 Å outwards. At a charge of −1, one O atom nearby moves 1.5 Å, and then has 1 B at 1.48 Å and 1 O at 1.50 Å. At a charge of +1, one O atom nearby moves 1.7 Å towards the site, and then has 1 B at 1.33 Å, while 2 other O atoms move 1.2 to 1.6 Å, and 4 atoms have between them formed 2 O–O bonds of 1.46 to 1.49 Å. At a charge of −2 the defect has the trapped hole. 64% of its orbital is on one O, with 22% on another O nearby. The first O's bond to B, of 1.36 Å, lengthens by 0.02 Å, its bond to Ho, of 2.16 Å, lengthens by 0.18 Å, and its bond to Ba, of 2.66 Å, lengthens by 0.22 Å. Farther out, one O at 3.22 Å moves most, by 0.28 Å inwards.", "Formation energy, not settled: 2.31 eV with the Fermi level in mid-gap (6.37 eV at the valence-band top and −6.41 eV at the conduction-band bottom), under the conditions of growth that favour the defect most, with a chemical potential, counted from the element at 0 K, of −8.72 eV for Ho, in equilibrium with O₂ gas at 1000 K and 1 bar, solid Ba₂(BO₃)Cl (structure by analogy) and solid Ba₂B₅O₉Cl from the Materials Project. Under the conditions that favour it least, it costs 5.90 eV more. Where the energy is below zero, the defect would form until it had moved the Fermi level.", "At a charge of −2 the defect can capture an electron from the conduction-band bottom, which frees 3.59 eV. Its luminescence isn't settled, since its levels aren't, so these numbers are only for information. The atoms then move, by 4.9 amu^½ Å in mass-weighted distance, and give 1.47 eV to phonons, so the emission peaks at 2.12 eV. Of that relaxation, 0.43 eV is the correction for the cell's size, mostly for the ions' polarisation beyond it. The motion and its forces are only those within the cell. By the forces that set off that motion, the phonons' mean energy is 76 meV, and so the Huang–Rhys factor is 19. That makes the band 0.79 eV wide at half its height in the cold, and 0.83 eV at 300 K. The two states' parabolas cross 0.76 eV up, which is the classical barrier to capture without light. Any error in HSE06's gap passes into these energies.", "At a charge of +1, 0, −1 and −2 at least one starting structure didn't settle, or rearranged the whole cell, and is left out. At a charge of −1 or above, the vacancy's holes can bond the anions around it in many ways. So further starting structures brought those anions together, or moved one towards the empty site. The most promising new structures, if any, were also relaxed in r²SCAN, and count where it finds them clearly lower. A still lower one isn't ruled out.", "These further numbers aren't settled. A state at a charge of 0 isn't counted, since this method can't put a further, loosely held hole on the same footing as the trapped first one. If it is counted, then by r²SCAN's own states, at +1, 0, −1 and −3, without the trapped one, the metastable (0/−1) lies 0.02 eV above the valence-band top. A carrier in a wide orbital is counted from its band edge there, and moves with it from r²SCAN to HSE06. The energy of so spread a hole depends on the cell. At its one k-point, the perfect crystal's highest filled level lies 0.08 eV below the valence-band top."], "on_the_method": {"known_error": "This sort of defect wasn't checked systematically, but donors' levels deeper than 0.1 eV were 0.4 eV from measured ones on average, and anion vacancies' 0.6 eV; formation energies were 0.5 eV off for Schottky and Frenkel pairs, nearly all in halides, and a like calculation of neutral oxygen vacancies was 0.8 eV off."}}, "run_times": {"this_property": ["Our DFT code, r²SCAN single point (24 atoms, 24 k-points): 29 s on 4 vCPUs (Intel Xeon).", "Our DFT code, HSE06 single point with band energies (24 atoms, 18 k-points, bands at 1 k-point): 70 s on 16 vCPUs (AMD EPYC).", "Our DFT code, r²SCAN single point with band energies (24 atoms, 64 k-points, bands at 4 k-points): 10 s on 16 vCPUs (AMD EPYC).", "Our DFT code, r²SCAN DFPT Γ-point phonons, permittivity and Born charges with their ground state (24 atoms, 24 k-points): 9.2 min on 16 vCPUs (AMD EPYC).", "pydefect, finite-size charge corrections, 28 runs: 2 to 6 s each on 4 vCPUs, summing to 80 s.", "Its runs, timed or not, include those on the perfect crystal, and any on an element, but not those behind its hull of competing phases."]}}